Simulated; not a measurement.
{"property": "core-level binding energies and their shifts (XPS)", "surface": "bare Co(0001)", "species": "AsH3 (arsine), adsorbed whole. Its As is bonded to 1 Co of the surface.", "structure_from": "r²SCAN+rVV10 in our DFT code relaxed it, after a search with a learned potential. It's the lowest structure found in which the adsorbate stays whole, but the search also met a lower product of a reaction. In that functional it lies at -1.07 eV from the clean slab and the free adsorbate.", "series": ["Core levels after adsorption of the hydrides of Ge, As, Se and Br on bare Co(0001), changing the element", "Core levels after adsorption of the hydrides of group 15 on bare Co(0001), changing the element", "Core levels after adsorption of the compounds MH3 on bare Co(0001), changing the central atom M", "Core levels after adsorption of AsH3 on the close-packed faces of bare metals, changing the metal", "Core levels after adsorption of AsH3 on the metals, nitrides and oxides that meet in selective deposition, changing the surface"], "slab": "The slab was cut from the bulk crystal, with 4 atomic layers. The lowest 2 are held at the bulk's places. Here its cell has 64 Co, As and 3 H in all, on 0.84 nm², which makes 1.19 of the added species per nm².", "definition": "A binding energy is the energy that takes one electron out of that atom's core shell, with the other electrons relaxed and the nuclei held, as in the main line of an X-ray photoelectron spectrum (XPS). It counts from the Fermi level. For a shift from a gas, the clean face's work function is added. A shift is this line less the other, so that a positive one is a higher binding energy. Its initial-state part is the change in the depth of the shell's Kohn–Sham level without a hole, and its final-state part is the rest, which is negative where the hole is better screened. Satellites, multiplets and vibrations are left out.", "method": "Plane-wave PAW DFT in VASP 6.6.1, in r²SCAN, RPBE and PBEsol, all on that one structure, with a cutoff of 450 eV, real-space projectors, Gaussian smearing of 0.15 eV, a shifted 3×3 mesh, and the Coulomb kernel cut off across the vacuum. The PAW files are Co, As_GW and H. Each energy is the difference of two self-consistent total energies, with and without the hole (ΔSCF). The hole is spherical and has no spin, and the rest of the core is frozen. The runs are spin-polarised, with a free moment. The electron goes to the Fermi level. Our own classical correction, for a charge and its mirror image with the calculated dipole, takes out the repulsion of the hole's periodic images. Charges are Bader's, from critic2, and count the hole's own. They're only a rough guide to a shift, since a hole makes its atom's basin swell, and the border between two atoms of one element moves easily. So a species' gain of Bader electrons overstates what the hole draws from the slab, most of all where its atom is bonded to the surface. A bond here is a distance within about 0.4 Å of the sum of two covalent radii.", "scale": "The calculation gives only differences, so each functional is made to match one measured line of each element, which no shift depends on: As 3d5/2 at 41.7 eV from the Fermi level in arsenic (as given by the X-Ray Data Booklet); Co 2p3/2 at 778.06 eV from the Fermi level in CoTe₂ (as given by Shelke et al., 2025).", "known_errors": "Our lab check was on faces of metals, clean and with atoms or small molecules. r²SCAN missed 19 measured shifts of the substrate's own top atoms by 0.07 eV on average, or 20% of their mean size (RPBE by 0.06 eV and PBEsol by 0.06 eV), and by 0.1 at most, and had the right sign in 15 of the 15 of 0.2 eV or more. It missed 34 binding energies by 0.20 eV on average, or 0.05% (RPBE by 0.26 eV and PBEsol by 0.27 eV), and by 0.7 at most. In a change of those from one species or surface to another it missed by 0.29 eV, or 23% of the changes' mean size. That met our own marks. It had no case like this one, with such a species on this sort of substrate, so these values' errors may be larger. The scale of As and Co is set in a metallic crystal, and carries over to other materials less well. On such scales r²SCAN's binding energies of gases were off from measurements by -0.1 to +0.1 eV for Sn, -1.2 to -0.3 eV for Ti, -1.1 to -0.3 eV for Cr, +0.3 to +0.4 eV for Fe and +0.2 to +0.9 eV for Co (at most 0.3%), and no other element was tested. A distance between such a line and another element's has that error too, and shifts between like compounds should be surer. On the molecules by which we chose the PAW files, r²SCAN's shifts differed on average from those of all-electron PySCF, whose whole core relaxes, by 0.07 eV for As (3%; 3 molecules; 0.03 eV in the final-state part alone) and 0.04 eV for Co (5%; 2 molecules; 0.17 eV in the final-state part alone). In tests on Al, Cu or Ru, a line moved by 0.02 eV on average and 0.07 at most with the holes twice as far apart, at the same coverage (6 holes, in PBEsol); by 0.01 eV on average and 0.02 at most with a finer k-mesh (6 holes, in PBEsol); by 0.04 eV on average and 0.14 at most with a cutoff of 600 eV and exact projectors (6 holes, in r²SCAN). At the top of a tall species the holes' distance moved one by 0.11 eV. No thicker slab of a metal was tested. No shift of a surface species from a free molecule was checked against measurements, and such a one also has the error of the face's vacuum level. The lines are for this coverage, and include the field of the species in the other cells. In three PBEsol tests outside metals, a quarter of the coverage moved a line by 0.14 to 0.37 eV, or 14 to 27% of the species' change to the vacuum level. A line also depends on its structure: bonds 0.02 Å shorter moved one molecule's Hf 4f by 0.22 eV.", "substrate": {"about": "Its own lines are of a hole in a supercell of 36 atoms of the bulk crystal, at the slab's calculated lattice. The scales' crystals have lattices of their own, so even a pure metal's line can differ a little from the one that sets its scale.", "binding_energy_eV": {"Co 2p3/2": {"r²SCAN": 778.42, "RPBE": 778.29, "PBEsol": 778.35}}, "clean_face's_work_function_eV": {"r²SCAN": 5.01, "RPBE": 4.78, "PBEsol": 5.1}, "work_function_with_the_species_in_r²SCAN_eV": 4.24}, "lines": [{"line": "As 3d5/2", "atom": "As1", "which_is": "As in AsH3, bonded to 3 H, and to Co of the surface", "atoms_like_it_with_itself": 1, "bond_lengths_ang": {"H": [1.51, 1.51, 1.51], "surface Co": [2.31]}, "height_over_the_clean_face's_outermost_heavy_atom_ang": 2.4, "binding_energy_eV": {"r²SCAN": 42.44, "RPBE": 42.44, "PBEsol": 42.35}, "shifts": [{"from": "free AsH3's As bonded to 3 H", "eV": {"r²SCAN": -1.49, "RPBE": -1.7, "PBEsol": -1.44}, "initial-state_part_in_r²SCAN_eV": 1.79, "final-state_part_in_r²SCAN_eV": -3.28}], "in_r²SCAN": {"bader_charge_without_and_with_the_hole_e": [0.75, 0.45], "species'_gain_of_bader_electrons_with_the_hole": 0.73, "correction_for_the_hole's_images_already_included_eV": -0.01}}, {"line": "Co 2p3/2", "atom": "Co2", "which_is": "surface Co bonded to 9 Co, and to As of the species", "atoms_like_it_with_itself": 1, "bond_lengths_ang": {"Co": "2.46 to 2.48", "species As": [2.31]}, "height_over_the_clean_face's_outermost_heavy_atom_ang": 0.1, "doubt": "The atom has a moment, so its measured line is split by the hole's spin, and this is only about the mean of those parts.", "binding_energy_eV": {"r²SCAN": 778.38, "RPBE": 778.26, "PBEsol": 778.29}, "shifts": [{"from": "the substrate's own line", "eV": {"r²SCAN": -0.03, "RPBE": -0.04, "PBEsol": -0.06}, "initial-state_part_in_r²SCAN_eV": -0.22, "final-state_part_in_r²SCAN_eV": 0.19}], "in_r²SCAN": {"bader_charge_without_and_with_the_hole_e": [-0.09, -0.14], "moment_without_and_with_the_hole_muB": [1.54, 0.4], "correction_for_the_hole's_images_already_included_eV": 0.0}}], "agreement_of_the_functionals": {"shifts_whose_sign_they_agree_on": 1, "shifts_whose_sign_they_disagree_on": 0, "other_shifts_within_0.1_eV_of_zero_in_one_or_more": 1, "their_mean_span": "0.14 eV, or 18% of the shifts' mean size"}, "clean_face's_top_atoms'_binding_energies_in_r²SCAN_eV": ["Co bonded to 9 Co, 0.0 Å deep: 778.28", "Co bonded to 12 Co, 1.9 Å deep: 778.47"], "structure": {"about": "In Å, with z along the outward normal. The atoms with lines are numbered, and the rest of the species and the slab's nearest atoms follow.", "cell_ang": [[9.853, 0.0, 0.0], [-4.927, 8.533, 0.0], [0.0, 0.0, 20.0]], "atoms": ["As1 0.00 0.00 0.00", "Co2 0.00 0.00 -2.31", "H -0.05 1.30 0.76", "H -1.11 -0.69 0.76", "H 1.15 -0.61 0.76", "Co -0.01 -1.41 -4.33", "Co 1.21 0.71 -4.33", "Co -1.23 0.71 -4.33", "Co -1.24 2.14 -2.43", "Co 1.23 -2.14 -2.43", "Co 2.47 0.00 -2.43", "Co 1.24 2.14 -2.43", "Co -2.48 0.00 -2.43", "Co -1.24 -2.15 -2.43", "Co 2.46 -1.42 -4.35", "Co -0.01 2.85 -4.35", "Co -2.47 -1.42 -4.35"]}, "run_times": ["the ground state of a slab in VASP, in PBEsol and then RPBE and then r²SCAN (68 atoms): 4,079 s on 16 vCPUs (Intel Xeon).", "a core hole of a slab in VASP, in PBEsol and then RPBE and then r²SCAN, 2 runs (68 atoms): 5,287 to 5,405 s each on 16 vCPUs (AMD EPYC, Intel Xeon)."]}